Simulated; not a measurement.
{"step": "Ni(tmeda)Cl2* + Al(N(CH3)2)2* → Ni(tmeda)Cl* + Al(N(CH3)2)2Cl*", "abbreviations": {"tmeda": "tetramethylethylenediamine, C6H16N2"}, "face": "Ni₂Al₃(10-11)", "about": "Part of a network of reactions for the thermal atomic layer deposition of Ni2Al3 on itself. The slab was cut from the crystal at rev-vdW-DF2's lattice (a = 4.023, c = 4.895 Å), and is 8.5 Å thick, with its lowest 56% of atoms held and Al outermost. In rev-vdW-DF2 it had the lowest surface energy of 27 endings of 9 low-index faces that aren't polar, each in its smallest cell, at chemical potentials midway between those of the film's equilibria with its two neighbouring solids. In rev-vdW-DF2's tests of this slab with Cl, CO and an adatom, a finer k-mesh than the energies' moved an energy of adsorption by up to 0.01 eV (0.9%), a wider cell (where the site was the same) by 0.01 eV (0.9%), and more held layers by 0.04 eV (2.9%), where the percentages are of those energies' mean size.", "method": "Plane-wave PAW DFT in our DFT code. rev-vdW-DF2 made the structures and vibrations, from starts that learned potentials proposed, and r²SCAN+rVV10, optB88-vdW and RPBE are single points on those structures. optB88-vdW is close kin to rev-vdW-DF2, so their agreement shows little, and RPBE has no dispersion, so it binds large fragments too weakly. A star marks what is adsorbed. Each fragment is alone in its cell on a clean face, where a film that grows is crowded and rough. Energies are electronic, with no zero-point energy unless they say so. The slab is Al96Ni48, with its lowest 80 atoms held, in a cell of 1.93 nm² by 27.5 Å, with a dipole correction. Its k-mesh is 2×2 shifted for structures and 3×3 for energies, which are extrapolated from a Gaussian smearing of 0.2 eV. Each energy had a search for lower electronic states. rev-vdW-DF2's also tested for a magnet, and the other methods have spin only where it found one. Wavenumbers are with the slab held still, so by the reduced mass the stretch of a bond to one of its atoms is too low, by up to about half where that atom is much the lighter. Reactants and products are each at their lowest found, and apart, from runs that aren't among those timed here. For a metal complex that any cycle doses, a whole silane, H2, O2, O3 and N2O, that is only among the forms in which it lands from the gas. Atoms count as bonded within 1.22 times the sum of their covalent radii plus 0.1 Å, and hollows of different stacking aren't told apart.", "search": "The learned potential PET-MAD began 18 scans and 40 guesses with the bonds half made, and refined the lowest, which it also tried at 24 other places. Another learned potential climbed from 32 copies of the lowest tops. DFT tried 3 of the lowest paths, and a lower one may exist. Moves between sites and conformers are taken to be faster than the step. One calculator jumped between all these structures, which is the likely cause of any warning on its trajectory's energy.", "known_errors": ["Against 15 barriers of small molecules on Ru, Rh, Ir and NiAl, derived from measurements (three are those of functionals that match molecular beams, one of them RPBE), the mean absolute error was 0.41 eV (46% of the mean size) in rev-vdW-DF2, 0.50 (55%) in r²SCAN+rVV10, 0.35 (39%) in optB88-vdW and 0.16 (18%) in RPBE. On average rev-vdW-DF2 put the 7 from the gas 0.56 eV (77%) too low, the 5 splittings on the surface 0.29 eV (31%) too low and the 3 recombinations 0.28 eV (22%) too high. In rev-vdW-DF2, 29 differences between them of over 0.2 eV (0.87 on average) were 58% off, and 86% had the right sign. So rev-vdW-DF2 missed our pass mark (0.2 eV and 25%, with differences under 50% off and 85% right in sign). RPBE met it. Trends between faces are barely tested. No measured case had a halogen, a precursor or a large ligand, or was on Mo or a silicide.", "In all 26 whole reactions that were checked against tabulated enthalpies (of metal halides, carbonyls and RuO₄), all four methods put the way from the gaseous precursor to the film too far uphill, by a mean 1.6 to 1.9 eV a molecule (47% to 57% of the mean size). Their spread doesn't show this error, and how it's shared among the steps is unknown.", "A random 162 steps were searched again on PET-MAD alone, about three times as hard and from another seed. In rev-vdW-DF2 its top was over 0.1 eV lower (about 14% of a typical barrier) in 24, and that much higher in 11. Only 10 of the lower ones were converged saddles that lead to the products, and those were at most 0.5 eV lower.", "As a test of the program alone, VASP made r²SCAN+rVV10 single points on the same structures for 1099 steps of smaller fragments without spin. Its barriers differed from our DFT code's by a mean 0.004 eV (0.6% of their mean size), and by at most 0.03."], "outcome": "The top is a saddle that was converged on DFT's forces, with a negative curvature along its mode. DFT relaxations from its two sides gave the structures before and after it. Those could stop at 0.05 eV/Å, so either may be a shelf and no true minimum.", "top_above_the_reactants_eV": {"rev-vdW-DF2": 0.5, "r²SCAN+rVV10": 0.66, "optB88-vdW": 0.43, "RPBE": 0.23, "range": "0.43 eV, 95% of their mean size (0.23 eV without RPBE)"}, "reaction_energy_eV": {"rev-vdW-DF2": -0.95, "r²SCAN+rVV10": -0.96, "optB88-vdW": -1.03, "RPBE": -1.13, "range": "0.18 eV, 18% of their mean size (0.08 eV without RPBE)", "signs": "agree"}, "rates": {"about": "By transition-state theory, at kT/h over the highest in free energy of the top and the two sides, with no tunnelling, diffusion or count of equivalent paths. Where two fragments meet, a constant is per site, and is to be multiplied by both coverages. The adsorbate's atoms vibrate harmonically on a rigid slab, with imaginary modes and those under 50 cm⁻¹ raised to that, which understates the entropy of what is loosely bound.", "°C": [200, 300, 400], "forward": {"rev-vdW-DF2_zero_point_change_to_the_top_eV": -0.04, "rev-vdW-DF2_prefactor_over_the_top_at_300_°C_per_s": "6.8e+13", "log10_rate_constant_per_s": {"rev-vdW-DF2": [8.8, 9.7, 10.4], "r²SCAN+rVV10": [7.1, 8.4, 9.2], "optB88-vdW": [9.6, 10.4, 11.0], "RPBE": [11.7, 12.1, 12.4], "range": [4.6, 3.7, 3.2], "range_without_RPBE": [2.5, 2.0, 1.8]}}, "backward": {"rev-vdW-DF2_zero_point_change_to_the_top_eV": -0.06, "rev-vdW-DF2_prefactor_over_the_top_at_300_°C_per_s": "1.1e+14", "log10_rate_constant_per_s": {"rev-vdW-DF2": [-0.9, 1.8, 3.7], "r²SCAN+rVV10": [-2.6, 0.4, 2.5], "optB88-vdW": [-0.9, 1.8, 3.7], "RPBE": [0.1, 2.6, 4.4], "range": [2.7, 2.2, 1.9], "range_without_RPBE": [1.7, 1.4, 1.2]}}}, "in_rev-vdW-DF2": {"apart": {"Ni(tmeda)Cl2*": "Ni to 4 Al; N to 1 Al; Cl to 1 Al (×2)", "Al(N(CH3)2)2*": "Al to 3 Al and 1 Ni; N to 1 Al (×2)", "Al(N(CH3)2)2Cl*": "Al to 3 Al; N to 1 Al (×2)", "Ni(tmeda)Cl*": "Ni to 4 Al; N to 1 Al; Cl to 1 Al"}, "along_the_path": {"before": {"eV_against_the_top_on_the_structures_mesh": -0.17, "parting_Ni1–Cl27_Å": 2.41, "forming_Cl27–Al28_Å": 4.55, "bonded": "Ni to 4 Al; N to 1 Al (×2); Cl to 1 Al (×2); Al to 3 Al"}, "top": {"eV_against_the_top_on_the_structures_mesh": 0.0, "parting_Ni1–Cl27_Å": 3.13, "forming_Cl27–Al28_Å": 3.88, "bonded": "Ni to 4 Al; N to 1 Al (×2); Cl to 1 Al; Cl to 2 Al; Al to 3 Al"}, "after": {"eV_against_the_top_on_the_structures_mesh": -0.35, "parting_Ni1–Cl27_Å": 4.93, "forming_Cl27–Al28_Å": 2.36, "bonded": "Ni to 4 Al; N to 1 Al (×2); Cl to 1 Al (×2); Al to 2 Al"}}, "at_the_top": {"bonds_to_the_slab_Å": {"Ni1–Al(s)": [2.38, 2.39, 2.45, 2.51], "N17–Al(s)": [2.29], "Cl26–Al(s)": [2.31], "Cl27–Al(s)": [2.54, 2.61], "Al28–Al(s)": [2.55, 2.76, 3.05], "N42–Al(s)": [2.04]}, "own_bonds_Å": {"Ni1–N6": 2.12, "C2–N6": 1.48, "N6–C7": 1.49, "N6–C11": 1.48, "C11–C14": 1.52, "C14–N17": 1.5, "N17–C18": 1.49, "N17–C22": 1.49, "Ni1–Cl26": 2.49, "Al28–N33": 1.81, "C29–N33": 1.45, "N33–C34": 1.45, "Al28–N42": 1.99, "C38–N42": 1.49, "N42–C43": 1.48}, "bader_charge_e": "not given, as its basins were doubtful", "work_function_eV": {"clean": 3.88, "with_it": 3.1}, "largest_move_of_a_slab_atom_Å": 0.37, "wavenumbers_cm-1": "40i 51 60 65 66 69 75 77 82 85 100 116 117 131 136 147 151 162 164 166 169 191 202 203 215 219 226 228 229 240 255 262 271 279 288 289 297 309 311 343 351 351 380 440 446 464 465 491 500 523 617 782 807 845 877 961 963 975 996 1005 1009 1054 1056 1065 1074 1075 1079 1085 1094 1119 1119 1132 1135 1155 1171 1174 1197 1214 1228 1248 1258 1298 1335 1376 1377 1384 1392 1393 1406 1409 1413 1414 1415 1418 1421 1423 1423 1426 1429 1430 1435 1440 1441 1444 1445 1447 1452 1453 1460 1464 2830 2845 2854 2860 2871 2879 2882 2887 2890 2891 2895 2898 2909 2926 2949 2952 2959 2976 2982 2987 2990 3013 3014 3020 3022 3023 3050 3062", "structure_Å": "Ni1 0.00 0.00 1.54; C2 0.40 -0.38 4.42; H3 1.44 -0.15 4.19; H4 0.34 -0.96 5.37; H5 -0.15 0.56 4.54; N6 -0.22 -1.15 3.31; C7 -1.66 -1.36 3.62; H8 -2.17 -0.39 3.66; H9 -2.11 -1.97 2.82; H10 -1.77 -1.88 4.58; C11 0.37 -2.50 3.21; H12 0.07 -3.09 4.10; H13 -0.08 -2.98 2.32; C14 1.89 -2.50 3.10; H15 2.34 -2.36 4.10; H16 2.23 -1.66 2.46; N17 2.44 -3.77 2.52; C18 1.77 -4.96 3.09; H19 2.30 -5.86 2.74; H20 1.79 -4.93 4.19; H21 0.73 -5.03 2.73; C22 3.86 -3.82 2.95; H23 4.35 -4.71 2.53; H24 3.91 -3.85 4.05; H25 4.39 -2.92 2.60; Cl26 -1.57 1.73 2.41; Cl27 2.44 1.85 2.19; Al28 5.15 4.63 2.15; C29 3.93 4.24 4.78; H30 2.83 4.35 4.85; H31 4.34 4.46 5.79; H32 4.13 3.18 4.56; N33 4.49 5.10 3.77; C34 4.13 6.49 3.98; H35 4.52 7.13 3.18; H36 3.02 6.63 4.02; H37 4.53 6.87 4.94; C38 7.62 3.63 2.96; H39 7.96 4.57 2.51; H40 7.36 3.82 4.02; H41 8.44 2.89 2.92; N42 6.43 3.11 2.23; C43 6.03 1.85 2.91; H44 5.11 1.44 2.46; H45 5.84 2.04 3.98; H46 6.83 1.10 2.82; Al(s) -1.01 -1.47 -0.04; Al(s) 1.10 1.68 0.04; Al(s) -1.57 1.26 0.14; Al(s) 1.60 -0.89 0.01; Al(s) 2.36 -3.84 0.23; Al(s) 3.72 2.47 0.01; Al(s) 3.44 5.09 0.03; Al(s) 6.77 2.88 0.24; Al(s) 6.11 5.84 0.11"}}, "notes": ["Whatever has over nine atoms other than H is in a wider cell than the rest. Each energy is taken against its own cell's clean slab."], "run_times": ["a search for a fragment's poses with the learned potential PET-MAD (171 atoms): 2,058 s on 16 vCPUs (Intel Xeon).", "a search for a step's saddles with the learned potential PET-MAD (190 atoms): 2,372 s on 16 vCPUs (AMD EPYC).", "rev-vdW-DF2 search for a saddle and its ends in our DFT code, with the learned potential PET-MAD choosing the steps, 3 runs (190 atoms): 486 to 1,991 s each on 16 vCPUs (AMD EPYC).", "rev-vdW-DF2 relaxation of a slab in our DFT code (144 atoms): 128 s on 16 vCPUs (Intel Xeon).", "rev-vdW-DF2 single point on a slab in our DFT code, with a search for lower electronic states, 2 runs (144 atoms): 99 to 707 s each on 16 vCPUs (AMD EPYC, Intel Xeon).", "r²SCAN+rVV10 single point on a slab in our DFT code, with a search for lower electronic states, 2 runs (144 to 190 atoms): 380 to 581 s each on 16 vCPUs (Intel Xeon).", "optB88-vdW single point on a slab in our DFT code, with a search for lower electronic states, 2 runs (144 to 190 atoms): 102 to 194 s each on 16 vCPUs (AMD EPYC, Intel Xeon).", "RPBE single point on a slab in our DFT code, with a search for lower electronic states, 2 runs (144 to 190 atoms): 76 to 202 s each on 16 vCPUs (AMD EPYC, Intel Xeon).", "searches for saddles and their ends with a learned potential, and not DFT (190 atoms): 39 s on one shared H100.", "a run of our DFT code that needed more memory (190 atoms): 600 s on 16 vCPUs (Intel Xeon).", "rev-vdW-DF2 single point on a slab in our DFT code, with a search for lower electronic states (190 atoms): 685 s on 32 vCPUs (Intel Xeon).", "rev-vdW-DF2 force constants of an adsorbate by finite differences in our DFT code, 8 runs (190 atoms): 1,282 to 5,288 s each on 16 vCPUs (AMD EPYC, Intel Xeon)."]}